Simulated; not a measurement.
{"formula": "Sm2Fe3Si5", "space_group": "P4/mnc", "property": "electric field gradients and quadrupole couplings", "method": {"name": "r²SCAN", "program": "our DFT code", "known_error": "In our tests on 74 crystals, none a known magnet or with a U, 83 quadrupole couplings lay typically 10% from the measured ones, but small ones can be far off, and in four salts with nearly degenerate d orbitals Fe's Mössbauer splittings were mostly 1.6 to 3 times too large."}, "notes": ["The gradients are for atoms at rest. Vzz is the tensor's principal value of largest size. A site's number counts its element's sites in the structure's order.", "In our tests on five metals of lanthanides with 4f in the core, each relaxed in both codes, our DFT code's and VASP's gradients at atoms other than the lanthanide and Pt differed by up to a quarter, and small ones and their asymmetries by more.", "The remaining notes are on the crystal's structure and ground state.", "Sm is calculated as trivalent, with its 4f electrons held in the core, so their moment and levels are left out. Its PAW file is pslibrary's, regenerated with an added f projector that was set by agreement with VASP.", "r²SCAN puts the magnetic metals Cr, Fe and Co too low in energy beside many of their compounds, so one that has been made can seem unstable, most of all where that element is among its competing phases.", "r²SCAN can give a metal moments that are too large, or that the real one lacks, and can choose the wrong order."], "caution": "Some of these results are doubtful; see the notes after them.", "structure": {"cell": {"a": 10.403, "c": 5.614}, "sites": [["Sm", "8h", 0.0683, 0.2364, 0], ["Fe", "4d", 0, 0.5, 0.25], ["Fe", "8h", 0.3527, 0.624, 0], ["Si", "4e", 0, 0, 0.2845], ["Si", "8g", 0.1776, 0.6776, 0.25], ["Si", "8h", 0.1784, 0.4823, 0]], "relaxed_in": "r²SCAN", "starting_structure": "a calculated one from the Materials Project"}, "values": {"sites": {"Sm": {"Vzz_1e21_V_per_m2": null}, "Fe1": {"Vzz_1e21_V_per_m2": 1.72, "asymmetry": 0.75, "Vzz_axis": "at right angles to c (towards a neighbouring Si)"}, "Fe2": {"Vzz_1e21_V_per_m2": 2.34, "asymmetry": 0.24}, "Si1": {"Vzz_1e21_V_per_m2": 3.24, "asymmetry": 0.04}, "Si2": {"Vzz_1e21_V_per_m2": 3.88, "asymmetry": 0.63}, "Si3": {"Vzz_1e21_V_per_m2": -4.12, "asymmetry": 0.42}}}, "ground_state": {"method": "r²SCAN", "program": "our DFT code", "energy_above_hull_meV_per_atom": 22, "magnetic_order_without_4f_moments": "antiferromagnetic", "kind_of_order_is_decided_in_this_method": false}, "notes_on_the_results": {"notes": ["In 10²¹ V/m², Vzz comes out as +7.35 (asymmetry 0.26) at Sm. That isn't given as a value, since the 4f electrons are frozen as a round shell, which leaves out their own gradient.", "By Löwdin's projections, Fe1's d orbitals hold 7.03 electrons, and dxy + dx²−y² − (dxz + dyz)/2 − dz² is +0.03, with z along the axis of Vzz; Fe2's d orbitals hold 7.07 electrons, and dxy + dx²−y² − (dxz + dyz)/2 − dz² is +0.12, with z along the axis of Vzz. These counts move charge from anions to cations, so they compare only between sites with like neighbours, and to about 0.03 electron. A positive imbalance makes Vzz more positive, but uneven p orbitals, which aren't counted, often outweigh it.", "At Si1, Si2 and Si3, a coarser mesh of k-points may change the gradient by up to a quarter, or by 0.04 × 10²¹ V/m² where it is small.", "The gradients are those of the magnetic state, whose order, uneven filling of the orbitals or slight distortion can give a site a gradient or an asymmetry that the structure's symmetry forbids. Where it makes a site's atoms differ, the largest is given. Vzz runs from +6.54 to +7.35 at Sm.", "The remaining notes are on the crystal's structure and ground state.", "The magnetic order is undecided, since the lowest states are too close to rank with confidence.", "In its magnetic order, a distortion shifts atoms by up to 0.02 Å, which is averaged out in the structure that is given."]}, "run_times": {"this_property": ["Our DFT code, r²SCAN single point with electric field gradients, 2 runs (40 atoms, spin-polarised): 6.5 min (90 k-points) and 7.5 min (160 k-points) on 16 vCPUs (AMD EPYC).", "Our DFT code, r²SCAN single point (40 atoms, 160 k-points, spin-polarised): 11 min on 16 vCPUs (AMD EPYC).", "Together these used 6.6 vCPU-hours."]}}